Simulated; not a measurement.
{"formula": "CrNi3Sb4", "space_group": "P-3m1", "property": "relaxed structure and formation energy", "method": {"name": "r²SCAN", "program": "dft", "known_error": "On magnetic metals in our tests, it missed measured formation enthalpies by 0.08 eV per atom and volumes by 2% on average. Its competing phases and elements may have used any of our builds. Put on one zero, their energies agreed within 0.13 meV per atom in nine of ten, but about one magnetic run in fifty ended in another state."}, "notes": ["A learned potential took the relaxation's first steps, and DFT finished it. No distortion of lower symmetry was looked for, except any that an order of spins or orbitals brings, so the crystal may be unstable against one.", "The values with spin–orbit coupling rest on a further run, with no atom moved and the spins started along c. All the others leave it out.", "The hull is built from a list of measured and predicted phases of these elements, in the same method. Most of those were relaxed by a learned potential and then loosely by DFT, which in a few left the potential's cell as it was.", "In our tests the cohesive energies of 22 transition metals missed by 0.4 eV per atom on average, and a compound carries its elements' errors in proportion.", "The states at the Fermi level are averaged over about 0.1 eV.", "A label such as Ni1 counts that element's sites, in the structure's order.", "Our list of phases has no other structure of this formula, so none was compared.", "The relaxed crystal is itself among the listed phases, one from the Materials Project.", "r²SCAN puts the magnetic metals Cr, Fe and Co too low in energy beside many of their compounds, so one that has been made can seem unstable, most of all where that element is among its competing phases. In our tests, the formation energies of CoSb, Co₂P, Zr₂Co, HfCo₂, FeGe, FeSi and Cr₃Si lay about 0.1 to 0.2 eV per atom above measured ones, but those of Pt's alloys with Cr or Fe (CrPt₃, FePt, FePt₃ and Fe₃Pt) lay about as far below.", "r²SCAN can give a metal moments that are too large, or that the real one lacks, and can choose the wrong order."], "caution": "Some of these results are doubtful; see the notes after them.", "structure": {"cell": {"a": 3.979, "c": 10.576}, "sites": [["Cr", "1a", 0, 0, 0], ["Ni", "1b", 0, 0, 0.5], ["Ni", "2c", 0, 0, 0.2572], ["Sb", "2d", "1/3", "2/3", 0.1457], ["Sb", "2d", "1/3", "2/3", 0.6199]], "relaxed_in": "r²SCAN", "before_relaxation": {"source": "a calculated one from the Materials Project", "space_group": "P-3m1", "cell": {"a": 4.002, "c": 10.529}, "sites": [["Cr", "1a", 0, 0, 0], ["Ni", "1b", 0, 0, 0.5], ["Ni", "2c", 0, 0, 0.2526], ["Sb", "2d", "1/3", "2/3", 0.1408], ["Sb", "2d", "1/3", "2/3", 0.6212]]}}, "values": {"formation_energy_eV_per_atom": -0.207, "energy_above_hull_meV_per_atom": 21, "cohesive_energy_eV_per_atom": 3.66, "band_gap_eV": 0.0, "states_at_fermi_level_per_eV_per_atom": 0.45, "unenhanced_sommerfeld_coefficient_mJ_per_K2_per_mol_of_atoms": 1.06, "density_g_per_cm3": 8.19, "volume_Å3_per_atom": 18.12, "magnetic_order": "ferromagnetic", "kind_of_order_is_decided_in_this_method": false, "net_moment_μB_per_formula_unit": 3.67, "formation_energy_with_spin_orbit_eV_per_atom": -0.202, "band_gap_with_spin_orbit_eV": 0.0, "states_at_fermi_level_with_spin_orbit_per_eV_per_atom": 0.46, "dimensions_of_bonding": 3, "is_polar": false, "nearest_neighbours_Å": {"Ni–Ni": 2.57, "Ni–Sb": 2.58, "Cr–Ni": 2.72}, "neighbours": {"Cr": "2 Ni at 2.72 Å and 6 Sb at 2.77 Å", "Ni1": "2 Ni at 2.57 Å and 6 Sb at 2.62 Å", "Ni2": "1 Ni at 2.57 Å, 6 Sb (3 at 2.58 and 3 at 2.64 Å) and 1 Cr at 2.72 Å", "Sb1": "3 Ni at 2.58 Å and 3 Cr at 2.77 Å", "Sb2": "6 Ni (3 at 2.62 and 3 at 2.64 Å)"}, "shortest_distances_of_other_pairs_Å": {"Sb–Sb": 3.38, "Cr–Cr": 3.98}, "lowest_mixture_of_other_formulas": [{"formula": "NiSb", "space_group": "P6_3/mmc", "share_of_atoms": 0.75, "formation_energy_eV_per_atom": -0.255, "structure_is_from": "the Materials Project"}, {"formula": "CrSb", "space_group": "P6_3/mmc", "share_of_atoms": 0.25, "formation_energy_eV_per_atom": -0.147, "structure_is_from": "the Materials Project"}], "energy_above_that_mixture_meV_per_atom": 21}, "notes_on_the_results": {"notes": ["The formation energy is relative to antiferromagnetic bcc Cr, ferromagnetic fcc Ni and rhombohedral Sb.", "The magnetic order is undecided, since the lowest states are too close to rank with confidence."]}, "run_times": {"relaxation_and_ground_state": ["r²SCAN single point, 3 runs (8 atoms, spin-polarised): from 11 s (72 k-points) to 19 s (576 k-points, light settings) on 4 vCPUs (AMD EPYC), summing to 47 s.", "r²SCAN single point, 8 runs (spin-polarised): from 11 s (8 atoms, 735 k-points) to 65 s (32 atoms, 144 k-points, light settings) on 16 vCPUs (AMD EPYC), summing to 3.9 min.", "r²SCAN relaxation, 2 runs (spin-polarised): 14 s (8 atoms, 400 k-points, 5 steps) and 35 s (16 atoms, 441 k-points, 4 steps) on 16 vCPUs (AMD EPYC).", "r²SCAN single point with band energies (8 atoms, 882 k-points, bands at 192 k-points, spin-polarised): 21 s on 16 vCPUs (AMD EPYC).", "r²SCAN single point with density of states (8 atoms, 144 k-points, 1,152-point k-mesh for the density of states, spin-polarised): 11 s on 16 vCPUs (AMD EPYC).", "r²SCAN+SOC single point with density of states (8 atoms, 144 k-points, 1,152-point k-mesh for the density of states): 23 s on 16 vCPUs (AMD EPYC).", "Together these used 94 vCPU-minutes."]}}